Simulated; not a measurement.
{"formula": "Y2Fe6Co6P7", "space_group": "P-6", "property": "magnetic ground state among collinear orders", "method": {"name": "r²SCAN", "program": "dft", "known_error": "On metals of V to Ni other than oxides and halides in our tests, it told rightly whether a magnet has a net moment or is an antiferromagnet in 82 of 96, made strong magnets' net moments 14% too large on average, and gave moments to 13 of 22 that have no magnetic order. Its competing phases and elements may have used any of our builds. Put on one zero, their energies agreed within 0.13 meV per atom in nine of ten, but about one magnetic run in fifty ended in another state."}, "notes": ["The moments are spins alone, and a site's is that within a sphere whose radius is about 0.4 of its atom's shortest bond.", "A label such as Y1 counts that element's sites, in the structure's order.", "The polarisation is averaged over about 0.1 eV.", "Moments that are too large can reverse the polarisation's sign, as they do in iron.", "r²SCAN puts the magnetic metals Cr, Fe and Co too low in energy beside many of their compounds, so one that has been made can seem unstable, most of all where that element is among its competing phases.", "In our tests r²SCAN made most magnetic metals' net moments too large, a few by over half. A weak moment can be several times too large, and even a large one may not be real."], "caution": "Some of these results are doubtful; see the notes after them.", "structure": {"cell": {"a": 8.976, "c": 3.61}, "sites": [["Y", "1a", 0, 0, 0], ["Y", "1d", "1/3", "2/3", 0.5], ["Fe", "3j", 0.1002, 0.3823, 0], ["Fe", "3j", 0.4496, 0.2412, 0], ["Co", "3k", 0.0377, 0.7643, 0.5], ["Co", "3k", 0.5102, 0.0599, 0.5], ["P", "1f", "2/3", "1/3", 0.5], ["P", "3j", 0.0692, 0.6223, 0], ["P", "3k", 0.2569, 0.0366, 0.5]], "relaxed_in": "r²SCAN", "starting_structure": "a guess, made by putting other elements into another crystal's structure, and relaxing or resizing it with learned potentials"}, "values": {"magnetic_order": "ferrimagnetic", "kind_of_order_is_decided_in_this_method": true, "net_moment_μB_per_formula_unit": 3.76, "magnetisation_T": 0.17, "site_moments_μB": {"Y1": -0.04, "Fe1": -1.31, "Fe2": 2.33, "Co1": 0.23, "Co2": 0.17, "P1": -0.04}, "spin_polarisation_at_fermi_level_percent": 68, "list_of_orders": [{"order": "the ground state's order (spins opposed in all of the Fe1–Fe2 pairs at 2.65 Å, none of the Fe2–Fe2 pairs at 2.93 Å, none of the Fe1–Fe1 pairs at 3.61 Å and all of the Fe1–Fe2 pairs at 3.93 Å)", "energy_meV_per_magnetic_atom": 0}, {"order": "spins opposed in all of the Fe1–Fe2 pairs at 2.65 Å, none of the Fe2–Fe2 pairs at 2.93 Å, none of the Fe1–Fe1 pairs at 3.61 Å and 1/3 of the Fe1–Fe2 pairs at 3.93 Å", "energy_meV_per_magnetic_atom": 18.9}, {"order": "spins opposed in 2/3 of the Fe1–Fe2 pairs at 2.65 Å, none of the Fe2–Fe2 pairs at 2.93 Å, none of the Fe1–Fe1 pairs at 3.61 Å and 2/3 of the Fe1–Fe2 pairs at 3.93 Å", "energy_meV_per_magnetic_atom": 24}]}, "ground_state": {"method": "r²SCAN", "program": "dft", "energy_above_hull_meV_per_atom": 22}, "notes_on_the_results": {"notes": ["By their coarse meshes of k-points, the list's energies can be several meV off.", "Spins are opposed in all of the Fe1–Fe2 pairs at 2.65 Å and in none of the Fe2–Fe2 pairs at 2.93 Å.", "This is the lowest state found from 23 collinear starts. The list's distances and energies, per Fe, are from rougher runs with fewer k-points, on the structure relaxed from parallel spins. With the two compared states relaxed and with the full k-points, this state lies 93 meV per Fe below parallel spins. The list leaves out further states, from +31 up."]}}